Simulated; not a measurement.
{"subject": "A step of wet etching: the Si–N bond of Si(NH₂)(OH)₂–NH₂, attacked in water by water, with 3 further water molecules", "context": "The cluster is a free molecule that stands for one site of silicon nitride, with no lattice to hold it. The etchant is met in rinses and every aqueous bath. Clusters and etchants are crossed systematically, so this needn't be a workable etch, and one step's rate isn't a film's etch rate.", "cluster_smiles": "N[Si:1](O)(O)[NH2:2]", "etchant_smiles": "[OH2:3]", "numbered_atoms": "1 is the centre, 2 leaves it, and 3 or an atom like it attacks. Protons on N, O, S and halogens are free to move, so the names are of the starting forms.", "total_charge": 0, "method": {"search": "A learned potential (OrbMol-v2), with a correction for the solvent that we fitted to DFT, searched at random for the complexes, intermediates and saddles, with protons passing directly or by way of the other molecules. It kept only paths on which the named etchant breaks the named bond, though a water may bind the centre too, and which leave the cluster's other bonds whole. So an attack by another of the molecules, on another bond or on a capping group may be faster. Most of that search ran on a quicker network that we taught to copy the potential, which then refined the lowest. All structures are closed shells, so no path by way of radicals, or of the solid's own electrons and holes, was searched.", "structures_and_vibrations": "B3LYP-D4 in PySCF, in a C-PCM continuum of water with SMD's radii (but at least 2 Å for metals), then converged the lowest candidates, followed each saddle downhill to both its ends by relaxations in short steps, and gave the vibrations, by differences of its forces. Its basis is def2-SVP on H to F, and def2-TZVP on heavier atoms without the main groups' f functions, with diffuse functions on N, chalcogens and halogens. Every structure, vibration and energy here is from DFT or beyond. ", "energies": "Final energies are single points by PySCF, in the def2-TZVPD basis with density fitting, in SMD's continuum of water at 25 °C, with SMD18's radii for Br and I and at least 2 Å for each metal. Elements past Kr have def2's scalar-relativistic core potentials, and there is no other relativity, no spin–orbit coupling and no counterpoise correction. The second continuum is C-PCM, with 1.2 times the van der Waals radii (1.32 Å for H, and at least 2.4 Å for metals) and no surface tensions. The values in a vacuum are on the same structures. There most ions with two or more negative charges don't bind their last electrons, which only the basis holds in. CCSD(T) is a composite estimate of its basis limit in a vacuum, with ωB97M-V's solvation energy added: Hartree–Fock in quadruple zeta, MP2's correlation extrapolated from triple and quadruple zeta (both by PySCF), and Psi4's DLPNO-CCSD(T) less its local MP2 in triple zeta, with its normal cut-offs, but for a tight one on pairs and looser ones on triples. The bases are jun-cc-pV(n+d)Z for H, B to F and Al to Cl, cc-pwCVnZ for the d block, and aug-cc-pwCVnZ less its highest diffuse shell for the heavier p block, with core potentials from Cu on. The d block's outer cores and the heavier p block's d shells are correlated, and other cores are frozen. On 14 small reactions of ours, the local approximation was 0.014 eV (0.6% of their mean size) from canonical CCSD(T) on average, and at most 0.04 eV (3%), and bound every complex a little too weakly.", "charges_and_bond_orders": "Charges, Wiberg's bond orders (both in intrinsic atomic orbitals) and frontier levels are ωB97M-V's in SMD. Atoms are numbered by their lines in that point's own structure, and angles are in degrees.", "free_energies": "A free energy adds to each method's energy the zero-point and thermal terms of a rigid rotor and harmonic oscillator, with Grimme's free-rotor entropy for soft modes, at 1 mol/L. Each state is the lowest arrangement that was found for it, with no symmetry number or entropy of conformers, so values are for one bond. Changes of conformer and of hydrogen bonds, the moves of protons away from an intermediate's centre or within the reactants' and products' complexes, and a metal's uptake of water are all taken to be fast.", "barriers_and_rates": "The barrier is the largest rise in free energy along the path, from the separate reactants, their complex, or any intermediate that is reached before that rise's top. B3LYP-D4, with estimated thermal terms, judges which minima off the path are so reached. But where such a minimum seemed deep enough to raise the barrier, and its way in lay within about 30 kJ/mol of that top, ωB97M-V at 25 °C settles it for all methods. Every method's barrier is along the path that is lowest by ωB97M-V, which needn't be its own lowest. Rates are Eyring's, with no tunnelling or recrossing. The continuum is that of pure water at 25 °C at every temperature, which is a rough stand-in for a hot or concentrated bath, and its own entropy is counted in the energy. Bringing molecules together costs a gas's entropy here, so a barrier from the separate reactants probably grows too fast with temperature, by roughly 15 kJ/mol in 100 K, and these rates give no reliable activation energy."}, "known_errors": "These calculations missed their check against measurements, in every method. On 31 measured rates of molecules in water, ωB97M-V's barriers are 13 kJ/mol (17%) off on average, which is over a hundredfold in rate. It orders 49 of 53 clearly different pairs of molecules' rates rightly, but its differences are about as far off as the measured ones are large. Against 19 etch rates of Si, Ge and their compounds, each taken as one site's barrier, it's 27 kJ/mol (30%) off, and orders only 16 of 21 clear pairs rightly, so it doesn't predict selectivities. Its 22 activation energies are 30 kJ/mol (51%) too low on average. No molecule tested an oxidation, fluoride's attack on Si, or any bond of Si or Ge but Si–O, and nothing tested HfO₂, ZrO₂, a low-k film or any III–V compound but AlN. For Si–N bonds, ωB97M-V's barriers are 38 kJ/mol (40%) too low on average against six etch rates of silicon nitride, and they wrongly make it faster than silica in dilute HF. In our own tests, three new searches in place of the one, with an earlier and less thorough way of following them up, moved 102 barriers by 4 kJ/mol (6%) on average, 13 of them by over 10, and by at most 26. Converging and vibrating the structures again in a triple-zeta basis on every atom moved 21 smaller cases' barriers by 1.2 kJ/mol (1.4%) on average, and by at most 4. The forces leave out the grid's response. Adding it, on a finer grid, moved 34 structures' free energies by 0.3 kJ/mol on average (0.4% of a typical barrier), and by at most 3.", "separate_reactants": {"about": "The zero of every level is the cluster alone at 1 mol/L, and the etchant together with its waters at 13.8 mol/L, which is pure water's 55.3 shared among such clusters, each in the continuum.", "cluster": {"centre": "Si2", "centre's_charge": 1.85, "centre's_neighbours": [{"atoms": "Si2–N3", "group": "NH₂, which leaves", "length_ang": 1.702, "bond_order": 0.83, "charge": -1.07, "hydrogen_bonds_accepted": 0}, {"atoms": "Si2–N1", "group": "NH₂", "length_ang": 1.699, "bond_order": 0.83, "charge": -1.06, "hydrogen_bonds_accepted": 0, "angle_from_the_leaving_atom": 107}, {"atoms": "Si2–O4", "group": "OH", "length_ang": 1.661, "bond_order": 0.71, "charge": -0.93, "hydrogen_bonds_accepted": 0, "angle_from_the_leaving_atom": 106}, {"atoms": "Si2–O5", "group": "OH", "length_ang": 1.656, "bond_order": 0.71, "charge": -0.93, "hydrogen_bonds_accepted": 0, "angle_from_the_leaving_atom": 119}], "highest_filled_eV": -9.861, "lowest_empty_eV": 0.706}, "etchant_with_its_waters": {"molecules": "4 H₂O", "highest_filled_eV": -11.552}}, "mechanism": "associative: the centre takes a new group, and the bond breaks afterwards", "lowest_path_found": [{"point": "the reactants' complex", "molecules": "SiH₆N₂O₂ + 4 H₂O", "free_energy_at_25_C_kJ_per_mol": {"ωB97M-V": 9.0, "PBE0-D3(BJ)": -0.6, "r²SCAN-D4": -0.6, "LC-ωPBE-D3(BJ)": 7.2, "CCSD(T)": 10.5, "ωB97M-V in C-PCM": 11.0}, "energy_without_thermal_terms_by_ωB97M-V_kJ_per_mol": -43.1, "centre": "Si2", "centre's_charge": 1.85, "centre's_neighbours": [{"atoms": "Si2–N5", "group": "NH₂, which leaves", "length_ang": 1.729, "bond_order": 0.75, "charge": -1.03, "hydrogen_bonds_accepted": 1}, {"atoms": "Si2–N1", "group": "NH₂", "length_ang": 1.729, "bond_order": 0.75, "charge": -1.03, "hydrogen_bonds_accepted": 1, "angle_from_the_leaving_atom": 104}, {"atoms": "Si2–O3", "group": "OH", "length_ang": 1.639, "bond_order": 0.77, "charge": -0.94, "hydrogen_bonds_accepted": 0, "angle_from_the_leaving_atom": 108}, {"atoms": "Si2–O4", "group": "OH", "length_ang": 1.639, "bond_order": 0.77, "charge": -0.94, "hydrogen_bonds_accepted": 0, "angle_from_the_leaving_atom": 117}]}, {"point": "saddle 1", "what": "Between the two ends of its descents, Si2–O7 forms.", "unstable_mode_per_cm": "125i", "that_mode_mostly_changes": ["Si2–O7"], "free_energy_at_25_C_kJ_per_mol": {"ωB97M-V": 54.1, "PBE0-D3(BJ)": 51.6, "r²SCAN-D4": 44.4, "LC-ωPBE-D3(BJ)": 53.6, "CCSD(T)": 59.4, "ωB97M-V in C-PCM": 62.3}, "energy_without_thermal_terms_by_ωB97M-V_kJ_per_mol": 6.1, "centre": "Si2", "centre's_charge": 1.79, "centre's_neighbours": [{"atoms": "Si2–N5", "group": "NH₃, which leaves", "length_ang": 1.955, "bond_order": 0.43, "charge": -0.77, "hydrogen_bonds_accepted": 0}, {"atoms": "Si2–N1", "group": "NH₂", "length_ang": 1.716, "bond_order": 0.82, "charge": -1.05, "hydrogen_bonds_accepted": 0, "angle_from_the_leaving_atom": 92}, {"atoms": "Si2–O3", "group": "OH", "length_ang": 1.671, "bond_order": 0.69, "charge": -0.93, "hydrogen_bonds_accepted": 0, "angle_from_the_leaving_atom": 94}, {"atoms": "Si2–O4", "group": "O", "length_ang": 1.588, "bond_order": 0.94, "charge": -1.08, "hydrogen_bonds_accepted": 2, "angle_from_the_leaving_atom": 97}, {"atoms": "Si2–O7", "group": "OH₂", "length_ang": 2.181, "bond_order": 0.25, "charge": -0.72, "hydrogen_bonds_accepted": 0, "angle_from_the_leaving_atom": 174}], "other_imaginary_modes_counted_as_real_per_cm": ["55i", "3i"]}, {"point": "intermediate 1", "what": "an adduct", "molecules": "SiH₈N₂O₃ + 3 H₂O", "free_energy_at_25_C_kJ_per_mol": {"ωB97M-V": 52.7, "PBE0-D3(BJ)": 49.1, "r²SCAN-D4": 41.2, "LC-ωPBE-D3(BJ)": 50.9, "CCSD(T)": 57.3, "ωB97M-V in C-PCM": 61.6}, "energy_without_thermal_terms_by_ωB97M-V_kJ_per_mol": 3.0, "centre": "Si2", "centre's_charge": 1.78, "centre's_neighbours": [{"atoms": "Si2–N5", "group": "NH₃, which leaves", "length_ang": 1.984, "bond_order": 0.42, "charge": -0.77, "hydrogen_bonds_accepted": 0}, {"atoms": "Si2–N1", "group": "NH₂", "length_ang": 1.723, "bond_order": 0.8, "charge": -1.06, "hydrogen_bonds_accepted": 0, "angle_from_the_leaving_atom": 91}, {"atoms": "Si2–O3", "group": "O", "length_ang": 1.596, "bond_order": 0.92, "charge": -1.09, "hydrogen_bonds_accepted": 2, "angle_from_the_leaving_atom": 95}, {"atoms": "Si2–O4", "group": "OH", "length_ang": 1.68, "bond_order": 0.69, "charge": -0.93, "hydrogen_bonds_accepted": 0, "angle_from_the_leaving_atom": 92}, {"atoms": "Si2–O7", "group": "OH₂", "length_ang": 2.024, "bond_order": 0.32, "charge": -0.7, "hydrogen_bonds_accepted": 0, "angle_from_the_leaving_atom": 174}]}, {"point": "saddle 2", "what": "Between the two ends of its descents, H21 moves from O8 to O3.", "unstable_mode_per_cm": "745i", "that_mode_mostly_changes": ["O3–H21", "O8–H21"], "free_energy_at_25_C_kJ_per_mol": {"ωB97M-V": 56.9, "PBE0-D3(BJ)": 51.4, "r²SCAN-D4": 38.3, "LC-ωPBE-D3(BJ)": 54.9, "CCSD(T)": 65.1, "ωB97M-V in C-PCM": 62.4}, "energy_without_thermal_terms_by_ωB97M-V_kJ_per_mol": 3.4, "centre": "Si2", "centre's_charge": 1.78, "centre's_neighbours": [{"atoms": "Si2–N5", "group": "NH₃, which leaves", "length_ang": 1.958, "bond_order": 0.43, "charge": -0.76, "hydrogen_bonds_accepted": 0}, {"atoms": "Si2–N1", "group": "NH₂", "length_ang": 1.72, "bond_order": 0.8, "charge": -1.06, "hydrogen_bonds_accepted": 0, "angle_from_the_leaving_atom": 91}, {"atoms": "Si2–O3", "group": "O", "length_ang": 1.61, "bond_order": 0.89, "charge": -1.07, "hydrogen_bonds_accepted": 1, "angle_from_the_leaving_atom": 93}, {"atoms": "Si2–O4", "group": "OH", "length_ang": 1.68, "bond_order": 0.68, "charge": -0.93, "hydrogen_bonds_accepted": 0, "angle_from_the_leaving_atom": 88}, {"atoms": "Si2–O7", "group": "OH₂", "length_ang": 2.003, "bond_order": 0.35, "charge": -0.72, "hydrogen_bonds_accepted": 0, "angle_from_the_leaving_atom": 173}], "other_changing_bonds": [{"atoms": "O3–H21", "length_ang": 1.236, "bond_order": 0.4}, {"atoms": "O8–H21", "length_ang": 1.186, "bond_order": 0.46}]}, {"point": "intermediate 2", "what": "an adduct", "molecules": "SiH₉N₂O₃⁺ + OH⁻ + 2 H₂O", "free_energy_at_25_C_kJ_per_mol": {"ωB97M-V": 56.0, "PBE0-D3(BJ)": 49.7, "r²SCAN-D4": 37.2, "LC-ωPBE-D3(BJ)": 52.5, "CCSD(T)": 63.6, "ωB97M-V in C-PCM": 58.5}, "energy_without_thermal_terms_by_ωB97M-V_kJ_per_mol": -6.1, "centre": "Si2", "centre's_charge": 1.8, "centre's_neighbours": [{"atoms": "Si2–N5", "group": "NH₃, which leaves", "length_ang": 1.951, "bond_order": 0.44, "charge": -0.76, "hydrogen_bonds_accepted": 0}, {"atoms": "Si2–N1", "group": "NH₂", "length_ang": 1.71, "bond_order": 0.82, "charge": -1.06, "hydrogen_bonds_accepted": 0, "angle_from_the_leaving_atom": 91}, {"atoms": "Si2–O3", "group": "OH", "length_ang": 1.648, "bond_order": 0.76, "charge": -0.97, "hydrogen_bonds_accepted": 0, "angle_from_the_leaving_atom": 89}, {"atoms": "Si2–O4", "group": "OH", "length_ang": 1.674, "bond_order": 0.69, "charge": -0.93, "hydrogen_bonds_accepted": 0, "angle_from_the_leaving_atom": 87}, {"atoms": "Si2–O7", "group": "OH₂", "length_ang": 1.908, "bond_order": 0.41, "charge": -0.72, "hydrogen_bonds_accepted": 0, "angle_from_the_leaving_atom": 177}]}, {"point": "saddle 3", "what": "Between the two ends of its descents, H16 moves from O6 to O8 and H19 moves from O7 to O6.", "unstable_mode_per_cm": "876i", "that_mode_mostly_changes": ["O8–H16", "O6–H16"], "free_energy_at_25_C_kJ_per_mol": {"ωB97M-V": 51.4, "PBE0-D3(BJ)": 42.5, "r²SCAN-D4": 27.7, "LC-ωPBE-D3(BJ)": 45.8, "CCSD(T)": 60.3, "ωB97M-V in C-PCM": 53.7}, "energy_without_thermal_terms_by_ωB97M-V_kJ_per_mol": -1.7, "note": "By ωB97M-V, with the thermal terms, it lies under a neighbouring minimum, and so is no barrier from that side.", "centre": "Si2", "centre's_charge": 1.81, "centre's_neighbours": [{"atoms": "Si2–N5", "group": "NH₃, which leaves", "length_ang": 1.961, "bond_order": 0.43, "charge": -0.76, "hydrogen_bonds_accepted": 0}, {"atoms": "Si2–N1", "group": "NH₂", "length_ang": 1.711, "bond_order": 0.82, "charge": -1.06, "hydrogen_bonds_accepted": 0, "angle_from_the_leaving_atom": 91}, {"atoms": "Si2–O3", "group": "OH", "length_ang": 1.658, "bond_order": 0.74, "charge": -0.96, "hydrogen_bonds_accepted": 0, "angle_from_the_leaving_atom": 88}, {"atoms": "Si2–O4", "group": "OH", "length_ang": 1.677, "bond_order": 0.69, "charge": -0.93, "hydrogen_bonds_accepted": 0, "angle_from_the_leaving_atom": 87}, {"atoms": "Si2–O7", "group": "OH₂", "length_ang": 1.869, "bond_order": 0.44, "charge": -0.74, "hydrogen_bonds_accepted": 0, "angle_from_the_leaving_atom": 177}], "other_changing_bonds": [{"atoms": "O6–H16", "length_ang": 1.174, "bond_order": 0.47}, {"atoms": "O6–H19", "length_ang": 1.425, "bond_order": 0.26}, {"atoms": "O7–H19", "length_ang": 1.073, "bond_order": 0.58}, {"atoms": "O8–H16", "length_ang": 1.258, "bond_order": 0.4}]}, {"point": "intermediate 3", "what": "an adduct", "molecules": "SiH₈N₂O₃ + 3 H₂O", "free_energy_at_25_C_kJ_per_mol": {"ωB97M-V": -7.3, "PBE0-D3(BJ)": -8.5, "r²SCAN-D4": -16.1, "LC-ωPBE-D3(BJ)": -7.6, "CCSD(T)": -5.3, "ωB97M-V in C-PCM": -2.8}, "energy_without_thermal_terms_by_ωB97M-V_kJ_per_mol": -75.5, "note": "It's the same molecule as intermediate 4, but for its conformer and any protons away from the centre, with a like group named as the one that leaves. So no saddle need be crossed between them.", "centre": "Si2", "centre's_charge": 1.81, "centre's_neighbours": [{"atoms": "Si2–N5", "group": "NH₃, which leaves", "length_ang": 2.019, "bond_order": 0.39, "charge": -0.77, "hydrogen_bonds_accepted": 0}, {"atoms": "Si2–N1", "group": "NH₂", "length_ang": 1.749, "bond_order": 0.73, "charge": -1.01, "hydrogen_bonds_accepted": 1, "angle_from_the_leaving_atom": 88}, {"atoms": "Si2–O3", "group": "OH", "length_ang": 1.672, "bond_order": 0.71, "charge": -0.95, "hydrogen_bonds_accepted": 0, "angle_from_the_leaving_atom": 84}, {"atoms": "Si2–O4", "group": "OH", "length_ang": 1.686, "bond_order": 0.69, "charge": -0.93, "hydrogen_bonds_accepted": 0, "angle_from_the_leaving_atom": 84}, {"atoms": "Si2–O7", "group": "OH", "length_ang": 1.753, "bond_order": 0.59, "charge": -0.91, "hydrogen_bonds_accepted": 1, "angle_from_the_leaving_atom": 178}]}, {"point": "saddle 4", "what": "Between the two ends of its descents, Si2–N5 breaks.", "unstable_mode_per_cm": "148i", "that_mode_mostly_changes": ["Si2–N5"], "free_energy_at_25_C_kJ_per_mol": {"ωB97M-V": -0.3, "PBE0-D3(BJ)": 0.2, "r²SCAN-D4": -7.0, "LC-ωPBE-D3(BJ)": 3.4, "CCSD(T)": 4.5, "ωB97M-V in C-PCM": 1.0}, "energy_without_thermal_terms_by_ωB97M-V_kJ_per_mol": -58.3, "centre": "Si2", "centre's_charge": 1.85, "centre's_neighbours": [{"atoms": "Si2–N5", "group": "NH₃, which leaves", "length_ang": 2.511, "bond_order": 0.19, "charge": -0.82, "hydrogen_bonds_accepted": 0}, {"atoms": "Si2–N1", "group": "NH₂", "length_ang": 1.732, "bond_order": 0.76, "charge": -1.02, "hydrogen_bonds_accepted": 1, "angle_from_the_leaving_atom": 81}, {"atoms": "Si2–O3", "group": "OH", "length_ang": 1.648, "bond_order": 0.75, "charge": -0.94, "hydrogen_bonds_accepted": 0, "angle_from_the_leaving_atom": 78}, {"atoms": "Si2–O4", "group": "OH", "length_ang": 1.658, "bond_order": 0.73, "charge": -0.91, "hydrogen_bonds_accepted": 0, "angle_from_the_leaving_atom": 82}, {"atoms": "Si2–O7", "group": "OH", "length_ang": 1.693, "bond_order": 0.65, "charge": -0.9, "hydrogen_bonds_accepted": 1, "angle_from_the_leaving_atom": 177}]}, {"point": "the products' complex", "molecules": "SiH₅NO₃ + NH₃ + 3 H₂O", "free_energy_at_25_C_kJ_per_mol": {"ωB97M-V": -37.9, "PBE0-D3(BJ)": -45.2, "r²SCAN-D4": -50.4, "LC-ωPBE-D3(BJ)": -36.8, "CCSD(T)": -36.1, "ωB97M-V in C-PCM": -38.9}, "energy_without_thermal_terms_by_ωB97M-V_kJ_per_mol": -88.6, "centre": "Si2", "centre's_charge": 1.89, "centre's_neighbours": [{"atoms": "Si2–N5", "group": "NH₃, which leaves", "length_ang": 3.738, "bond_order": 0, "charge": -0.82, "hydrogen_bonds_accepted": 1}, {"atoms": "Si2–N1", "group": "NH₂", "length_ang": 1.732, "bond_order": 0.74, "charge": -1.03, "hydrogen_bonds_accepted": 1}, {"atoms": "Si2–O3", "group": "OH", "length_ang": 1.625, "bond_order": 0.79, "charge": -0.97, "hydrogen_bonds_accepted": 0}, {"atoms": "Si2–O4", "group": "OH", "length_ang": 1.64, "bond_order": 0.75, "charge": -0.95, "hydrogen_bonds_accepted": 0}, {"atoms": "Si2–O7", "group": "OH", "length_ang": 1.645, "bond_order": 0.74, "charge": -0.95, "hydrogen_bonds_accepted": 0}]}], "barrier": {"at_25_C_kJ_per_mol": {"ωB97M-V": 56.9, "PBE0-D3(BJ)": 52.2, "r²SCAN-D4": 45.0, "LC-ωPBE-D3(BJ)": 54.9, "CCSD(T)": 65.1, "ωB97M-V in C-PCM": 62.4}, "range_over_the_methods_kJ_per_mol": 20.1, "that_range_as_percent_of_ωB97M-V's_barrier": 35, "by_ωB97M-V_it_runs": "from the separate reactants to saddle 2", "its_parts_by_ωB97M-V_kJ_per_mol": {"energy_in_a_vacuum": 26.1, "the_continuum": -22.7, "zero_point_energy": 7.0, "thermal_enthalpy": -4.1, "minus_T_times_entropy": 50.6}, "the_same_rise_by_the_structures'_B3LYP-D4_kJ_per_mol": 59.7}, "rates": [{"celsius": 25, "barrier_by_ωB97M-V_kJ_per_mol": 56.9, "log10_of_the_rate_per_second_in_pure_water": {"ωB97M-V": 2.8, "PBE0-D3(BJ)": 3.6, "r²SCAN-D4": 4.9, "LC-ωPBE-D3(BJ)": 3.2, "CCSD(T)": 1.4, "ωB97M-V in C-PCM": 1.9}}, {"celsius": 80, "barrier_by_ωB97M-V_kJ_per_mol": 66.7, "log10_of_the_rate_per_second_in_pure_water": {"ωB97M-V": 3.0, "PBE0-D3(BJ)": 3.8, "r²SCAN-D4": 5.1, "LC-ωPBE-D3(BJ)": 3.3, "CCSD(T)": 1.8, "ωB97M-V in C-PCM": 2.2}}, {"celsius": 160, "barrier_by_ωB97M-V_kJ_per_mol": 81.1, "log10_of_the_rate_per_second_in_pure_water": {"ωB97M-V": 3.2, "PBE0-D3(BJ)": 3.8, "r²SCAN-D4": 5.2, "LC-ωPBE-D3(BJ)": 3.4, "CCSD(T)": 2.2, "ωB97M-V in C-PCM": 2.5}}], "another_path": {"mechanism": "associative: the centre takes a new group, and the bond breaks afterwards", "points": ["the reactants' complex", {"point": "saddle 5", "what": "Between the two ends of its descents, Si2–O8 forms, H12 moves from O9 to O3 and H22 moves from O8 to O9.", "unstable_mode_per_cm": "945i", "that_mode_mostly_changes": ["O9–H12", "O3–H12"], "free_energy_at_25_C_kJ_per_mol": {"ωB97M-V": 61.5, "PBE0-D3(BJ)": 51.0, "r²SCAN-D4": 40.6, "LC-ωPBE-D3(BJ)": 55.5, "CCSD(T)": 69.2, "ωB97M-V in C-PCM": 70.1}, "energy_without_thermal_terms_by_ωB97M-V_kJ_per_mol": 7.0, "centre": "Si2", "centre's_charge": 1.8, "centre's_neighbours": [{"atoms": "Si2–N5", "group": "NH₃, which leaves", "length_ang": 1.964, "bond_order": 0.43, "charge": -0.76, "hydrogen_bonds_accepted": 0}, {"atoms": "Si2–N1", "group": "NH₂", "length_ang": 1.749, "bond_order": 0.73, "charge": -1.02, "hydrogen_bonds_accepted": 1, "angle_from_the_leaving_atom": 91}, {"atoms": "Si2–O3", "group": "OH", "length_ang": 1.617, "bond_order": 0.87, "charge": -1.06, "hydrogen_bonds_accepted": 0, "angle_from_the_leaving_atom": 93}, {"atoms": "Si2–O4", "group": "OH", "length_ang": 1.677, "bond_order": 0.69, "charge": -0.93, "hydrogen_bonds_accepted": 0, "angle_from_the_leaving_atom": 86}, {"atoms": "Si2–O8", "group": "OH₂", "length_ang": 1.931, "bond_order": 0.39, "charge": -0.74, "hydrogen_bonds_accepted": 0, "angle_from_the_leaving_atom": 176}], "other_changing_bonds": [{"atoms": "O3–H12", "length_ang": 1.207, "bond_order": 0.43}, {"atoms": "O8–H22", "length_ang": 1.025, "bond_order": 0.65}, {"atoms": "O9–H12", "length_ang": 1.223, "bond_order": 0.42}, {"atoms": "O9–H22", "length_ang": 1.568, "bond_order": 0.18}]}, "intermediate 3", "saddle 4", "the products' complex"], "barrier_at_25_C_kJ_per_mol": {"ωB97M-V": 61.5, "PBE0-D3(BJ)": 51.6, "r²SCAN-D4": 41.2, "LC-ωPBE-D3(BJ)": 55.5, "CCSD(T)": 69.2, "ωB97M-V in C-PCM": 70.1}}, "a_third_path": {"mechanism": "associative: the centre takes a new group, and the bond breaks afterwards", "points": ["the reactants' complex", {"point": "saddle 6", "what": "Between the two ends of its descents, Si2–O6 forms, H13 moves from O9 to O4 and H23 moves from O6 to O9.", "unstable_mode_per_cm": "948i", "that_mode_mostly_changes": ["O9–H13", "O4–H13"], "free_energy_at_25_C_kJ_per_mol": {"ωB97M-V": 61.7, "PBE0-D3(BJ)": 51.8, "r²SCAN-D4": 41.0, "LC-ωPBE-D3(BJ)": 56.2, "CCSD(T)": 69.1, "ωB97M-V in C-PCM": 71.2}, "energy_without_thermal_terms_by_ωB97M-V_kJ_per_mol": 6.3, "centre": "Si2", "centre's_charge": 1.8, "centre's_neighbours": [{"atoms": "Si2–N5", "group": "NH₂, which leaves", "length_ang": 1.747, "bond_order": 0.73, "charge": -1.02, "hydrogen_bonds_accepted": 1}, {"atoms": "Si2–N1", "group": "NH₃", "length_ang": 1.965, "bond_order": 0.43, "charge": -0.77, "hydrogen_bonds_accepted": 0, "angle_from_the_leaving_atom": 91}, {"atoms": "Si2–O3", "group": "OH", "length_ang": 1.678, "bond_order": 0.69, "charge": -0.93, "hydrogen_bonds_accepted": 0, "angle_from_the_leaving_atom": 115}, {"atoms": "Si2–O4", "group": "OH", "length_ang": 1.618, "bond_order": 0.87, "charge": -1.06, "hydrogen_bonds_accepted": 0, "angle_from_the_leaving_atom": 126}, {"atoms": "Si2–O6", "group": "OH₂", "length_ang": 1.931, "bond_order": 0.39, "charge": -0.73, "hydrogen_bonds_accepted": 0, "angle_from_the_leaving_atom": 87}], "other_changing_bonds": [{"atoms": "O4–H13", "length_ang": 1.206, "bond_order": 0.43}, {"atoms": "O6–H23", "length_ang": 1.024, "bond_order": 0.66}, {"atoms": "O9–H13", "length_ang": 1.224, "bond_order": 0.42}, {"atoms": "O9–H23", "length_ang": 1.572, "bond_order": 0.18}]}, {"point": "intermediate 4", "what": "an adduct", "molecules": "SiH₈N₂O₃ + 3 H₂O", "free_energy_at_25_C_kJ_per_mol": {"ωB97M-V": -8.2, "PBE0-D3(BJ)": -9.3, "r²SCAN-D4": -15.5, "LC-ωPBE-D3(BJ)": -9.6, "CCSD(T)": -7.2, "ωB97M-V in C-PCM": -0.4}, "energy_without_thermal_terms_by_ωB97M-V_kJ_per_mol": -77.5, "note": "It's the same molecule as intermediate 3, but for its conformer and any protons away from the centre, with a like group named as the one that leaves. So no saddle need be crossed between them.", "centre": "Si2", "centre's_charge": 1.82, "centre's_neighbours": [{"atoms": "Si2–N5", "group": "NH₂, which leaves", "length_ang": 1.743, "bond_order": 0.75, "charge": -1.02, "hydrogen_bonds_accepted": 1}, {"atoms": "Si2–N1", "group": "NH₃", "length_ang": 2.005, "bond_order": 0.4, "charge": -0.76, "hydrogen_bonds_accepted": 0, "angle_from_the_leaving_atom": 88}, {"atoms": "Si2–O3", "group": "OH", "length_ang": 1.692, "bond_order": 0.66, "charge": -0.89, "hydrogen_bonds_accepted": 1, "angle_from_the_leaving_atom": 120}, {"atoms": "Si2–O4", "group": "OH", "length_ang": 1.681, "bond_order": 0.7, "charge": -0.92, "hydrogen_bonds_accepted": 0, "angle_from_the_leaving_atom": 121}, {"atoms": "Si2–O7", "group": "OH", "length_ang": 1.745, "bond_order": 0.59, "charge": -0.91, "hydrogen_bonds_accepted": 1, "angle_from_the_leaving_atom": 95}]}, "intermediate 3", "saddle 4", "the products' complex"], "barrier_at_25_C_kJ_per_mol": {"ωB97M-V": 61.7, "PBE0-D3(BJ)": 52.4, "r²SCAN-D4": 41.6, "LC-ωPBE-D3(BJ)": 56.2, "CCSD(T)": 69.1, "ωB97M-V in C-PCM": 71.2}}, "net_reaction": {"about": "That bond's reaction with the neutral reagent, between separate molecules in the continuum with no explicit water, each at 1 mol/L but for water, which is pure. Against eight measured equilibria, ωB97M-V's net reactions are 28 kJ/mol (109%) too favourable for the four in which HF replaces a borate's OH, and 6 (47%) off on average for the rest.", "smiles": "N[Si](N)(O)O + O >> N + N[Si](O)(O)O", "free_energy_at_25_C_kJ_per_mol": {"ωB97M-V": -47.7, "PBE0-D3(BJ)": -45.5, "r²SCAN-D4": -50.4, "LC-ωPBE-D3(BJ)": -44.7, "CCSD(T)": -47.5, "ωB97M-V in C-PCM": -53.0}, "energy_without_thermal_terms_by_ωB97M-V_kJ_per_mol": -37.2}, "other_saddles_or_held_points": {"about": "These are the structures' own B3LYP-D4 energies, with no thermal terms, above the reactants' complex. None is on the paths above.", "list": [{"between": ["the products' complex", "an adduct"], "is_a_saddle": true, "energy_kJ_per_mol": -5.4, "changing_bonds_ang": ["Si–N 2.59"]}, {"between": ["intermediate 4", "an adduct"], "is_a_saddle": true, "energy_kJ_per_mol": 7.1, "changing_bonds_ang": ["N–H 1.32", "O–H 1.20"]}, {"between": ["the reactants' complex", "an adduct"], "is_a_saddle": true, "energy_kJ_per_mol": 52.7, "changing_bonds_ang": ["Si–O 2.18"]}, {"between": ["the reactants' complex", "an adduct"], "is_a_saddle": true, "energy_kJ_per_mol": 88.6, "changing_bonds_ang": ["Si–O 1.89", "N–H 1.10", "O–H 1.07", "O–H 1.54", "O–H 1.33", "O–H 1.43", "O–H 1.12"]}, {"between": ["an adduct", "an adduct"], "is_a_saddle": true, "energy_kJ_per_mol": 90.1, "changing_bonds_ang": ["N–H 1.10", "O–H 1.06", "O–H 1.53", "O–H 1.32", "O–H 1.43", "O–H 1.12"]}]}, "starts_in_the_search": 9085, "series": ["Si–NH₂, with NH₂ or OH on the centre, in which what changes is the number of OH groups on the centre", "Si(NH₂)(OH)₂–NH₂ with each etchant"], "structures_ang": {"the separate cluster": ["N -1.105 -0.636 -1.033", "Si 0.102 0.155 -0.137", "N -0.211 -0.137 1.510", "O 1.692 -0.255 -0.388", "O 0.032 1.710 -0.703", "H -1.386 -1.586 -0.805", "H -1.252 -0.430 -2.019", "H -1.145 -0.020 1.897", "H 0.505 0.013 2.217", "H 1.991 -1.107 -0.038", "H 0.778 2.294 -0.502"], "the reactants' complex": ["N -0.175 0.273 -1.252", "Si 0.392 0.839 0.281", "O -0.326 2.179 0.893", "O 1.953 1.307 0.110", "N 0.078 -0.483 1.350", "O -3.001 1.912 1.290", "O 3.594 -0.622 -0.872", "O 1.448 -1.934 -1.951", "O -2.726 -0.805 1.474", "H -0.029 0.898 -2.047", "H -1.136 -0.071 -1.284", "H -1.308 2.140 1.034", "H 2.595 0.627 -0.222", "H 0.458 -1.391 1.078", "H 0.287 -0.328 2.338", "H -3.511 2.156 0.503", "H -3.032 0.922 1.324", "H 2.903 -1.194 -1.294", "H 3.986 -1.170 -0.175", "H 1.473 -2.006 -2.917", "H 0.823 -1.180 -1.761", "H -3.012 -1.302 0.692", "H -1.732 -0.767 1.408"], "saddle 1": ["N -1.034 -0.439 -1.605", "Si -0.391 0.667 -0.462", "O -1.219 2.102 -0.244", "O 0.692 0.332 0.651", "N 0.839 1.422 -1.780", "O -1.376 -2.679 1.487", "O -1.920 -0.117 0.882", "O 2.803 1.856 0.974", "O 1.249 -2.094 1.335", "H -1.656 -1.195 -1.336", "H -0.537 -0.657 -2.465", "H -1.467 2.586 -1.045", "H 1.387 2.179 -1.358", "H 1.520 0.726 -2.104", "H 0.391 1.810 -2.617", "H -0.385 -2.579 1.466", "H -1.591 -2.927 2.399", "H -1.786 -1.075 1.130", "H -2.827 -0.051 0.546", "H 1.980 1.283 0.866", "H 2.567 2.503 1.655", "H 1.058 -1.138 1.034", "H 1.704 -2.515 0.591"], "intermediate 1": ["N -0.978 -0.155 1.725", "Si 0.424 0.094 0.755", "O 0.393 0.350 -0.821", "O 1.913 -0.170 1.485", "N 0.439 2.017 1.238", "O -1.614 -0.408 -2.245", "O 0.488 -1.909 0.467", "O 1.772 2.303 -1.879", "O -1.491 -2.800 -1.032", "H -1.506 -1.021 1.684", "H -1.572 0.621 2.007", "H 1.259 1.533 -1.472", "H 2.297 0.558 1.991", "H -0.407 2.482 0.893", "H 0.497 2.218 2.243", "H -0.809 -0.081 -1.704", "H -1.320 -0.425 -3.168", "H -0.277 -2.292 -0.065", "H 0.571 -2.449 1.269", "H 1.225 2.500 0.790", "H 2.646 1.940 -2.080", "H -1.642 -1.960 -1.549", "H -2.309 -2.945 -0.531"], "saddle 2": ["N 1.555 0.785 1.475", "Si 1.133 -0.071 0.043", "O 0.214 0.523 -1.138", "O 1.665 -1.656 -0.124", "N 2.794 0.491 -0.828", "O -2.294 1.078 1.427", "O -0.416 -0.797 1.085", "O -2.208 0.514 -1.153", "O -2.141 -2.056 -0.533", "H 0.928 0.859 2.271", "H 2.237 1.538 1.470", "H -2.543 0.986 -1.928", "H 1.179 -2.326 0.376", "H 2.863 0.075 -1.761", "H 2.836 1.506 -0.962", "H -2.390 1.020 0.432", "H -1.963 1.971 1.604", "H -0.990 -1.396 0.526", "H -1.049 -0.075 1.365", "H 3.641 0.219 -0.319", "H -1.022 0.535 -1.164", "H -2.292 -1.147 -0.922", "H -1.736 -2.577 -1.243"], "intermediate 2": ["N 1.653 0.566 1.462", "Si 1.174 -0.004 -0.076", "O 0.141 0.833 -1.049", "O 1.779 -1.424 -0.725", "N 2.667 0.917 -0.930", "O -2.106 0.536 1.732", "O -0.214 -0.993 0.781", "O -2.443 0.538 -0.800", "O -1.912 -1.957 -0.957", "H 1.217 0.270 2.330", "H 2.431 1.199 1.618", "H -3.042 1.071 -1.339", "H 1.377 -2.248 -0.418", "H 2.658 0.761 -1.942", "H 2.632 1.932 -0.794", "H -2.359 0.661 0.745", "H -1.802 1.402 2.040", "H -0.812 -1.501 0.140", "H -0.867 -0.406 1.289", "H 3.581 0.600 -0.592", "H -0.867 0.737 -0.965", "H -2.616 -2.494 -0.562", "H -2.272 -0.997 -0.989"], "saddle 3": ["N 1.630 0.616 1.461", "Si 1.168 -0.015 -0.061", "O 0.163 0.810 -1.090", "O 1.803 -1.439 -0.679", "N 2.674 0.898 -0.922", "O -2.042 0.479 1.664", "O -0.214 -0.953 0.779", "O -2.489 0.576 -0.709", "O -1.921 -1.972 -1.006", "H 1.194 0.331 2.333", "H 2.426 1.227 1.611", "H -3.159 1.192 -1.034", "H 1.397 -2.259 -0.364", "H 2.678 0.718 -1.931", "H 2.632 1.916 -0.811", "H -2.351 0.620 0.541", "H -1.718 1.334 1.983", "H -0.774 -1.491 0.147", "H -0.939 -0.331 1.266", "H 3.585 0.593 -0.566", "H -0.826 0.747 -0.979", "H -2.607 -2.550 -0.639", "H -2.311 -1.047 -0.997"], "intermediate 3": ["N 1.258 -0.099 1.081", "Si 0.843 -0.623 -0.536", "O -0.152 0.331 -1.482", "O 1.704 -1.827 -1.344", "N 2.309 0.587 -1.216", "O -2.338 -0.274 1.469", "O -0.402 -1.679 0.101", "O -2.939 0.145 -1.186", "O -0.579 1.903 1.794", "H 1.006 -0.743 1.829", "H 2.188 0.271 1.264", "H -3.335 1.014 -1.350", "H 1.342 -2.715 -1.209", "H 2.328 0.586 -2.240", "H 2.175 1.561 -0.929", "H -2.883 0.069 -0.201", "H -1.848 0.549 1.694", "H -0.930 -2.135 -0.570", "H -1.636 -0.852 1.078", "H 3.244 0.306 -0.906", "H -1.121 0.200 -1.388", "H 0.136 1.250 1.547", "H -0.370 2.173 2.701"], "saddle 4": ["N 0.596 -0.255 1.533", "Si 0.523 -0.974 -0.041", "O 0.448 0.050 -1.330", "O 1.297 -2.404 -0.365", "N 2.863 -0.068 -0.133", "O -2.900 0.523 0.420", "O -1.058 -1.563 0.109", "O -2.006 0.967 -2.146", "O -0.894 2.135 1.526", "H 0.028 -0.728 2.236", "H 1.507 -0.042 1.932", "H -2.479 0.386 -2.762", "H 2.247 -2.355 -0.536", "H 3.257 -0.177 -1.071", "H 2.795 0.939 0.031", "H -2.467 0.851 -1.277", "H -2.302 1.182 0.844", "H -1.373 -2.126 -0.612", "H -2.350 -0.293 0.403", "H 3.559 -0.428 0.525", "H -0.453 0.316 -1.640", "H -0.294 1.338 1.509", "H -0.543 2.726 0.844"], "the products' complex": ["N 1.116 -1.341 -1.102", "Si 0.223 -0.882 0.310", "O 0.396 -1.974 1.502", "O -1.362 -0.783 -0.098", "N -0.879 -1.539 3.821", "O 0.424 2.489 -1.082", "O 0.807 0.558 0.849", "O 1.331 0.773 -2.939", "O -2.146 1.539 -1.274", "H 2.108 -1.536 -0.950", "H 0.723 -2.120 -1.633", "H -1.283 2.019 -1.265", "H -1.678 0.033 -0.566", "H -0.236 -1.372 4.598", "H -1.475 -2.324 4.096", "H 0.729 1.328 0.238", "H -0.088 -1.809 2.387", "H 1.268 -0.005 -2.314", "H 0.847 2.003 -1.839", "H 0.767 3.395 -1.101", "H 2.266 0.822 -3.189", "H -2.370 1.443 -2.212", "H -1.487 -0.717 3.763"], "saddle 5": ["N -0.075 1.237 -0.659", "Si -0.271 -0.498 -0.761", "O -1.699 -1.217 -1.005", "O 1.131 -1.400 -0.580", "N 0.141 -0.466 -2.681", "O 0.761 1.122 2.739", "O 2.339 1.822 0.611", "O -0.533 -0.572 1.151", "O -2.992 -1.176 1.040", "H -0.627 1.709 0.056", "H -0.143 1.775 -1.522", "H -2.420 -1.261 -0.038", "H 1.300 -1.694 0.325", "H 0.178 -1.421 -3.052", "H -0.577 0.026 -3.221", "H 1.238 0.671 3.452", "H 1.454 1.399 2.088", "H 2.993 1.139 0.396", "H 1.539 1.599 0.052", "H 1.041 -0.030 -2.907", "H -0.103 0.067 1.792", "H -1.517 -0.756 1.368", "H -3.157 -2.075 1.358"], "saddle 6": ["N -0.171 -0.685 2.586", "Si -0.357 -0.525 0.636", "O 1.279 -0.885 0.547", "O -1.436 -1.730 0.574", "N -0.737 1.173 0.786", "O -0.472 -0.293 -1.277", "O 1.614 2.467 -0.073", "O 1.560 1.004 -2.382", "O -1.650 -2.495 -1.711", "H 0.160 -1.622 2.835", "H -1.065 -0.556 3.069", "H 1.665 -0.908 -0.339", "H -1.629 -2.177 -0.529", "H -1.350 1.558 0.069", "H -1.026 1.532 1.695", "H 0.286 0.105 -1.794", "H 0.492 -0.020 2.997", "H 1.413 3.408 -0.187", "H 0.779 2.064 0.300", "H 2.380 0.492 -2.461", "H 1.690 1.590 -1.592", "H -2.553 -2.369 -2.037", "H -0.872 -1.129 -1.711"], "intermediate 4": ["N -1.088 0.353 -1.935", "Si -0.928 0.751 0.024", "O -1.090 -0.925 0.191", "O -2.333 1.645 -0.200", "N 0.640 1.435 -0.313", "O 2.494 -0.712 0.081", "O -0.819 0.947 1.755", "O 0.715 -2.618 -1.030", "O 1.379 -0.535 2.710", "H -0.329 -0.241 -2.282", "H -1.096 1.198 -2.513", "H -1.094 -1.215 1.115", "H -2.700 2.009 0.619", "H 1.040 2.044 0.400", "H 1.852 -0.675 1.861", "H 2.018 -1.476 -0.310", "H 0.849 1.814 -1.235", "H -1.961 -0.144 -2.134", "H 1.893 0.052 -0.117", "H -0.715 1.856 2.068", "H 0.670 -3.484 -0.599", "H 0.004 -2.082 -0.604", "H 0.598 0.003 2.447"]}, "run_times": ["search by a learned potential (OrbMol-v2) plus a model of solvation, 3 runs (11 to 23 atoms): 59 to 1,155 s each on 16 vCPUs (AMD EPYC, Intel Xeon).", "convergence of saddles, with the descents to their ends, by B3LYP-D4 in C-PCM water, in PySCF, 16 runs (23 atoms): 36 to 792 s each on 8 vCPUs (AMD EPYC, Intel Xeon).", "relaxation of the lowest candidates by B3LYP-D4 in C-PCM water, in PySCF, 7 runs (23 atoms): 77 to 260 s each on 8 vCPUs (AMD EPYC, Intel Xeon).", "vibrations by B3LYP-D4 in C-PCM water, in PySCF, 12 runs (23 atoms): 370 to 564 s each on 16 vCPUs (AMD EPYC, Intel Xeon).", "def2-TZVPD single points in PySCF, in four functionals in SMD water, and in ωB97M-V also in C-PCM and a vacuum, 19 runs (3 to 23 atoms): 14 to 766 s each on 4 vCPUs (AMD EPYC, Intel Xeon).", "relaxation of the lowest candidates by B3LYP-D4 in C-PCM water, in PySCF, 5 runs (3 to 12 atoms): 17 to 133 s each on 4 vCPUs (AMD EPYC, Intel Xeon).", "vibrations by B3LYP-D4 in C-PCM water, in PySCF, 5 runs (3 to 12 atoms): 7 to 235 s each on 4 vCPUs (AMD EPYC, Intel Xeon).", "search by a learned potential (OrbMol-v2) plus a model of solvation, 3 runs (3 to 10 atoms): 10 to 237 s each on 4 vCPUs (AMD EPYC)."]}